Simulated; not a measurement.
{"formula": "Ca3(BO3)2", "space_group": "R-3c", "property": "point defect", "of": {"defect": "interstitial O"}, "method": {"name": "r²SCAN supercell at one k-point, searched from several starting structures in PBEsol, corrected for its size, and set against HSE06's band edges", "program": "VASP 6.6.1, with our DFT code for the band edges and the permittivity, and pydefect 0.10.1 for the correction"}, "notes": ["Charges from +2 to −2 were calculated, in a supercell of 88 atoms whose images lie 10.7 Å apart. There, at one mean-value k-point, away from Γ, VASP relaxed 16 defect structures with PBEsol, and then, with r²SCAN, the best at each charge that the defect held. A relaxation stops, often at its first step in the second functional, once it is predicted to gain under 4 meV more in the first or 8 meV in the second, and that gain is counted. One that runs out of steps may have up to 50 meV left. The size correction (after Kumagai and Oba) uses a static permittivity of 9.1 to 12.4 by axis.", "The remaining notes are on the crystal's structure and ground state.", "The gap in r²SCAN is typically 20 to 30% too narrow, by our tests."], "caution": "Some of these results are doubtful; see the notes after them.", "values": {"host_band_gap_eV": 6.75, "stable_charges": [1, 0, -1, -2], "transition_levels": [{"charges": "+1/0", "above_valence_band_eV": 0.76, "below_conduction_band_eV": 6.0}, {"charges": "0/-1", "above_valence_band_eV": 2.71, "below_conduction_band_eV": 4.05}, {"charges": "-1/-2", "above_valence_band_eV": 2.85, "below_conduction_band_eV": 3.9}], "formation_energy_with_fermi_level_at_valence_band_top_eV": {"+1": 1.87, "0": 2.63, "-1": 5.33, "-2": 8.19}, "formation_energy_with_fermi_level_in_mid_gap_eV": 1.43, "growth_for_these_energies": {"favours_the_defect": "most", "chemical_potentials_from_elements_at_0_K_eV": {"O": -1.1}, "in_equilibrium_with": ["O₂ gas at 1000 K and 1 bar"]}, "opposite_growth": {"chemical_potentials_from_elements_at_0_K_eV": {"O": -4.9}, "in_equilibrium_with": ["solid CaO from the Materials Project", "solid CaB₆ from the Materials Project"], "adds_to_formation_energy_eV": 3.8}, "unpaired_electrons": {"+1": 1, "0": 0, "-1": 1, "-2": 0}, "capture_of_a_carrier": {"charge_before": -1, "captures": "electron", "zero_phonon_line_eV": 3.9, "relaxation_energy_eV": 2.06, "mean_phonon_energy_meV": 64, "huang_rhys_factor": null, "classical_barrier_to_nonradiative_capture_eV": 0.41, "emission_peak_if_radiative_eV": 1.84, "emission_width_at_300_K_eV": 0.93}}, "structure": {"cell": {"a": 8.624, "c": 11.773}, "sites": [["Ca", "18e", 0.3586, 0, 0.25], ["B", "12c", 0, 0, 0.1174], ["O", "36f", 0.0129, 0.1663, 0.385]], "relaxed_in": "r²SCAN", "starting_structure": "a measured one from the Crystallography Open Database"}, "ground_state": {"method": "r²SCAN", "program": "our DFT code", "energy_above_hull_meV_per_atom": 0, "magnetic_order": "none"}, "notes_on_the_results": {"notes": ["Aligned by the mean electrostatic potential, HSE06's valence-band top lies 0.81 eV below r²SCAN's, and its conduction-band bottom 0.28 eV above r²SCAN's, whose gap is 5.66 eV with the supercell's settings. Unless it is said below, a deep level stays put while those edges move, so its depth changes by that edge's shift.", "At a charge of −2, it has 5 Ca at 2.20 to 2.53 Å and 2 O at 2.53 Å, and 2 O atoms have moved 1.1 Å away from it. At a charge of −1, with one unpaired electron and 66% of the atoms' spin on one O, it has 1 B at 1.37 Å, and one O atom has moved 1.0 Å away from it. At a charge of 0, it has 1 B at 1.43 Å and 1 O at 1.49 Å, and one O atom has moved 0.7 Å away from it. At a charge of +1, with one unpaired electron and 70% of the atoms' spin on two O, it has 1 O at 1.40 Å.", "From its element at 0 K, whatever else that would form, it costs 1.10 eV less.", "At a charge of −1 the defect can capture an electron from the conduction-band bottom, which frees 3.90 eV. The atoms then move, by 6.2 amu^½ Å in mass-weighted distance, and give 2.06 eV to phonons, so the emission peaks at 1.84 eV. Of that relaxation, 0.58 eV is the correction for the cell's size, mostly for the ions' polarisation beyond it. The motion and its forces are only those within the cell. By the forces that set off that motion, the phonons' mean energy is 64 meV, and so the Huang–Rhys factor is 32. That makes the band 0.86 eV wide at half its height in the cold, and 0.93 eV at 300 K. The two states' parabolas cross 0.41 eV up, which is the classical barrier to capture without light. Any error in HSE06's gap passes into these energies. Stiff modes rule the phonons' mean energy, and far softer ones the atoms' motion, so that Huang–Rhys factor can't be trusted. The electron is taken from its band's edge, though by this method it first traps itself in this crystal, by perhaps 0.93 eV, which would lower the zero-phonon line by as much. In our tests in GaN, this method's emission peaks were 0.15 to 0.9 eV too low.", "With the Fermi level at the valence-band top, the formation energy is 3.42 eV at a charge of +2. By these runs that charge is never stable, and in a larger cell the defect may not keep it.", "O₂ is taken as no richer than at 1000 K and 1 bar, and all else is at 0 K. With the Fermi level less than 2.66 eV below the conduction-band bottom its energy is below zero, so it would form until it had pushed the Fermi level back.", "The level (+1/0) lies inside r²SCAN's own valence band, and would leave the gap if it moved with that edge to HSE06's. By this method, the last hole at a charge of +1 is bound hardly more deeply, if at all, than one that traps itself in the perfect crystal, which gains 0.70 eV with its self-interaction avoided. So it may belong or pass to the host, and that charge may not be stable. The charge −1 is stable by only 0.07 eV, which is within this method's error, so it may not be stable at all. Each charge's spin was chosen at a k-point that splits degenerate levels, and in PBEsol unless another came close there, so a higher one may be the true one. Only its likeliest places were calculated, so a lower one may have been missed. Only the nearest neighbours are listed, so longer bonds may be left out. HSE06 often makes so wide a gap too narrow, by a few tenths of an eV or, in the widest, by over 2 eV, so levels may lie further from one edge or both than is given, and one just inside the true gap may be missed. The edges' error also passes into the formation energies of charged states, and of those with a shallow or localised carrier.", "The remaining notes are on the crystal's structure and ground state.", "Learned potentials relaxed some other structures of this formula and put them higher, and DFT didn't calculate them, so one may still be lower."], "on_the_method": {"known_error": "This sort of defect wasn't checked systematically, but donors' levels deeper than 0.1 eV were 0.4 eV from measured ones on average, and anion vacancies' 0.6 eV; formation energies were 0.5 eV off for Schottky and Frenkel pairs, nearly all in halides, and a like calculation of neutral oxygen vacancies was 0.8 eV off."}}, "run_times": {"this_property": ["Our DFT code, r²SCAN single point (22 atoms, 50 k-points): 4 s on 4 vCPUs (AMD EPYC 9R45).", "Our DFT code, HSE06 single point with band energies (22 atoms, 3×3×3 k-mesh, bands at 1 k-point): 49 s on 16 vCPUs (AMD EPYC).", "Our DFT code, r²SCAN single point with band energies (22 atoms, 108 k-points, bands at 4 k-points): 10 s on 4 vCPUs (AMD EPYC).", "Our DFT code, r²SCAN DFPT Γ-point phonons, permittivity and Born charges with their ground state (22 atoms, 50 k-points, further k-points of its own for the field's response): 35 s on 16 vCPUs (AMD EPYC).", "pydefect, finite-size charge corrections, 17 runs: 2 s each on 4 vCPUs (Intel Xeon), summing to 34 s.", "Its runs, timed or not, include those on the perfect crystal, and any on an element, but not those behind its hull of competing phases."]}}